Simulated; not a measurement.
{"formula": "ZnGa2O4", "space_group": "Fd-3m", "property": "the optical frequencies, with the atoms that move in each", "method": {"name": "lattice dynamics at Γ, starting from the crystal as relaxed in vdW-DF2", "program": "VASP 6.6.1", "run_in": "vdW-DF2", "as_run": ["VASP calculated the vibrations at Γ from displacements in vdW-DF2, for the relaxed crystal."], "in_general": "The harmonic frequencies at the zone centre of the primitive cell are calculated in the ground state's own method and magnetic order, for a metal or an insulator. They leave out the longitudinal shift, anharmonicity and the rest of the zone, so they can't show that a crystal is stable. Against 15 or more crystals' measurements, r²SCAN's and HSE06's highest frequency was typically 2 or 3% off, more if soft. Our DFT code gives the force constants, or VASP the forces on displaced atoms, from which our own scripts take them. The scripts impose the crystal's symmetry and the acoustic sum rule, and find the modes."}, "notes": ["VASP calculated the vibrations at Γ from displacements in vdW-DF2, for the relaxed crystal."], "structure": {"origin_choice": 2, "cell": {"a": 8.607}, "sites": [["Zn", "8a", 0.125, 0.125, 0.125], ["Ga", "16d", 0.5, 0.5, 0.5], ["O", "32e", 0.2618, 0.2618, 0.2618]], "relaxed_in": "vdW-DF2", "starting_structure": "a calculated one from the Materials Project"}, "values": {"lowest_optical_vibration_at_Γ_in_cm⁻¹": 115, "highest_vibration_at_Γ_without_the_longitudinal_shift_in_cm⁻¹": 629}, "notes_on_the_results": {"notes": ["Optical vibrations at Γ in cm⁻¹, each with the element that has the largest share of its kinetic energy: 115 (×3, 96% Ga), 160 (×3, 55% Zn), 169 (×3, 95% Zn), 192 (×2, 100% Ga), 286 (×3, 100% O), 294 (×3, 61% Ga), 323 (×2, 100% O), 346 (×3, 57% O), 367 (×3, 96% O), 372 (100% Ga), 400 (×3, 96% O), 487 (×3, 92% O), 494 (×2, 100% O), 536 (×3, 100% O), 619 (100% O), 629 (100% O). In a polar crystal these are the transverse frequencies.", "Each element's frequency in cm⁻¹, if one of its atoms moved in every primitive cell, all in step, with the other atoms held, as a root mean square over sites and directions: Zn 186, Ga 234 and O 426. The root mean square of all the frequencies at Γ, with the three acoustic ones as zero, is 352 cm⁻¹."]}, "run_times": {"this_calculation": ["VASP, vdW-DF2 forces in one displaced cell for Γ phonons, 4 runs (14 atoms, 5×5×5 k-mesh): 1.9 to 3.1 min each on 16 vCPUs, summing to 9.7 min."]}}